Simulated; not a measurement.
{"formula": "Cu10Zn2Sb4S13", "space_group": "I-42m", "property": "spin–orbit splittings at the band edges", "method": {"name": "r²SCAN with spin–orbit coupling", "program": "dft", "known_error": "In our tests on 11 semiconductors with no atom heavier than tellurium, r²SCAN's split-off energies were typically 5% under the measured ones (in Carrier and Wei, arXiv:cond-mat/0403409), while its gaps are usually too narrow, and its spin splittings have had only one test against measurement (Sakano et al., arXiv:1205.3005)."}, "notes": ["The bands, and so the gap, were made self-consistent with spin–orbit coupling, with no atom moved.", "Coordinates of k are in the reciprocal axes of the conventional cell.", "The remaining notes are on the crystal's structure and ground state.", "r²SCAN puts Cu's and Ag's filled d levels too high, so such a compound's gap is typically 0.6 to 1.1 eV too narrow, and can close."], "structure": {"cell": {"a": 10.347, "c": 10.43}, "sites": [["Cu", "4d", 0, 0.5, 0.25], ["Cu", "8f", 0.2224, 0, 0], ["Cu", "8g", 0.2554, 0, 0.5], ["Zn", "4e", 0, 0, 0.2279], ["Sb", "8i", 0.2301, 0.2301, 0.2373], ["S", "2a", 0, 0, 0], ["S", "8i", 0.119, 0.119, 0.6301], ["S", "16j", 0.1134, 0.364, 0.8843]], "relaxed_in": "r²SCAN", "starting_structure": "a calculated one from the Materials Project"}, "values": {"r²SCAN_gap_without_the_coupling_eV": 0.72, "r²SCAN_gap_with_the_coupling_eV": 0.68, "valence_top_at": "Γ", "conduction_bottom_at": "near k = (0.02, 0, 0.69)", "valence_spin_splitting_meV": 0, "valence_spin_splitting_coefficient_α_eV_Å": "under 0.05", "conduction_spin_splitting_meV": 2}, "ground_state": {"method": "r²SCAN", "program": "dft", "energy_above_hull_meV_per_atom": 57, "magnetic_order": "none"}, "notes_on_the_results": {"notes": ["Without the coupling, neither edge is a threefold level that lies clear of the other bands, so no split-off energy is given.", "Spins at the valence edge: the band's two branches lie within 1 meV of each other. Near Γ they have no splitting that is linear in k, or one with a coefficient under 0.05 eV Å. The fit gives about 0.038, which is too small to be resolved here.", "Spins at the conduction edge: the band's two branches lie 2.1 meV apart. The edge lies 0.189 Å⁻¹ from the zone-boundary point k = (0, 0, 1), where time reversal makes them meet, and 61 meV lower than the band there. That is more than the splitting, so the edge has been moved by something else, and no linear coefficient describes it."]}, "run_times": {"this_property": ["r²SCAN+SOC single point with band energies (29 atoms, 3×3×3 k-mesh, with a search for the band edges over many further k-points): 5.6 min on 16 vCPUs (Intel Xeon)."]}}